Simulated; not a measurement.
{"formula": "Tl2MgPaSe4", "space_group": "P2/m", "property": "orbital make-up of the electronic states", "method": {"name": "r²SCAN+rVV10, with Löwdin's projections of the states", "program": "our DFT code", "known_error": "In our tests on 61 crystals, our DFT code and VASP agreed within 0.05 eV on a centre and 1 point on a share nine times in ten, but another choice of orbitals often changes a share by 10 to 60% of itself, and typically moves a centre by 0.1 eV, or by 0.3 for an early metal's d and 0.7 for a metal's p."}, "notes": ["Our DFT code projects the states on free atoms' orbitals, made orthogonal by Löwdin's method, and our own script averages over energy, so counts and shares are approximate.", "A shell's centre is the mean energy of the middle 80% of its filled states, over all its element's atoms, and its marks are the means around their 10% and 90% points. Its count includes its share of the bonds, so a formally empty shell has one too.", "Energies are from the valence-band top, and states are counted down to −12 eV, or −17 for Tl 6s, Tl 6p, Pa 6d and Se 4p. A shell may have gaps between its marks, so its centre is a mean and needn't be a level. Weight in a distant band can pull a mark far out, and the centre too.", "In reality the 5f states of Pa are much changed by spin–orbit coupling and by correlation, which are left out, so their figures are only a rough guide.", "The shares of the highest filled and the lowest empty state are means over any states that are degenerate with them. Those within 0.3 eV can differ, since a flatter band nearby can outweigh that state.", "The rest of the states lies in shells that aren't named, such as most elements' outer s, or in no orbital, as between the atoms. Most metals' empty p shells aren't projected on, so their neighbours' counts and shares take in part of that weight.", "The d shell of Pa is wide enough to take in part of the neighbours' states, so its weight in the filled states can be too high.", "These states are calculated without spin–orbit coupling, which would split Se 4p and Tl 6p, and could mix or swap the make-up of the band edges.", "The remaining notes are on the crystal's structure and ground state.", "A partly filled 5f shell has several states in r²SCAN, and a calculation can end in one that is up to 0.1 eV per atom above the lowest, with another gap and another ranking of the magnetic orders.", "r²SCAN+rVV10 can choose the wrong magnetic order, or give one to a crystal that really has none."], "caution": "The crystal's structure or ground state is in some doubt; see the notes after the results.", "values": {"filled_shells": {"Tl 6s": {"electrons_per_atom": 1.9, "centre_eV": -5.45, "lower_mark_eV": -7.0, "upper_mark_eV": -1.9}, "Tl 6p": {"electrons_per_atom": 0.9, "centre_eV": null, "lower_mark_eV": null, "upper_mark_eV": -2.4}, "Pa 6d": {"electrons_per_atom": 2.4, "centre_eV": null, "lower_mark_eV": null, "upper_mark_eV": -2.3}, "Pa 5f": {"electrons_per_atom": 1.8, "centre_eV": -0.99, "lower_mark_eV": -3.2, "upper_mark_eV": 0.0}, "Se 4p": {"electrons_per_atom": 4.6, "centre_eV": -3.11, "lower_mark_eV": -5.0, "upper_mark_eV": -1.9}}, "shares_within_0.3_eV_of_the_valence_band_top_percent": {"Pa 5f": 98, "Se 4p": 1, "Tl 6p": 1}, "shares_within_0.3_eV_of_the_conduction_band_bottom_percent": {"Pa 5f": 64, "Pa 6d": 14, "Tl 6p": 13, "Se 4p": 4, "the rest": 4}, "shares_of_the_highest_filled_state_percent": {"Pa 5f": 98, "Se 4p": 1}, "shares_of_the_lowest_empty_state_percent": {"Pa 5f": 58, "Tl 6p": 19, "Pa 6d": 17, "Se 4p": 1, "the rest": 4}}, "structure": {"cell": {"a": 6.977, "b": 4.149, "c": 8.097, "beta": 107.41}, "sites": [["Tl", "1a", 0, 0, 0], ["Tl", "1e", 0.5, 0.5, 0], ["Mg", "1f", 0, 0.5, 0.5], ["Pa", "1g", 0.5, 0, 0.5], ["Se", "2m", 0.227, 0, 0.6971], ["Se", "2n", 0.2592, 0.5, 0.2923]], "relaxed_in": "r²SCAN+rVV10", "starting_structure": "a calculated one from the Alexandria database"}, "ground_state": {"method": "r²SCAN+rVV10", "program": "our DFT code", "energy_above_hull_meV_per_atom": null, "magnetic_order": "antiferromagnetic"}, "notes_on_the_results": {"notes": ["Part of Tl 6p lies far down, among the s bands, which pull its lower mark down to −13.3 eV, and can pull its centre too, which comes out at −5.28 eV, so neither is given as a value.", "Part of Pa 6d lies far down, among the s bands, which pull its lower mark down to −13.4 eV, and can pull its centre too, which comes out at −5.00 eV, so neither is given as a value.", "The remaining notes are on the crystal's structure and ground state.", "The ground state's moments on protactinium are the spins alone, without the orbital moments that spin–orbit coupling brings. The real moments on protactinium, and their order, may be quite different, or they may vanish.", "r²SCAN puts the filled 5f levels of protactinium too high and the empty ones too low, so the real gap may be much wider than r²SCAN's. The ground state leaves out spin–orbit coupling, which may narrow or close its gap.", "The f electrons can settle in several states here, and a plain start needn't reach the lowest. So after a first relaxation and search of the magnetic orders, our DFT code searched for it, on coarse settings and with no symmetry imposed. The r²SCAN+rVV10 structure and order were then found again, starting from that search's orbitals, which may have less symmetry than the structure that is given. A lower state may still exist, as in a larger cell. The crystal isn't compared with competing phases, since their orbitals weren't searched in that way. The ground state wasn't run with spin–orbit coupling, since such a run can't be started from chosen orbitals here."]}, "run_times": {"this_property": ["Our DFT code, r²SCAN+rVV10 single point with density of states (16 atoms, 80 k-points, 504-point k-mesh for the density of states, spin-polarised): 25 min on 16 vCPUs (Intel Xeon)."]}}